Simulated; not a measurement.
{"formula": "Sr6As2NS", "space_group": "P2_1/c", "property": "relaxed structure and formation energy", "method": {"name": "r²SCAN+rVV10", "program": "dft"}, "notes": ["A learned potential took the relaxation's first steps, and DFT finished it. No distortion of lower symmetry was looked for, except any that an order of spins or orbitals brings, so the crystal may be unstable against one.", "The hull is built from a list of measured and predicted phases of these elements, in the same method. Most of those were relaxed by a learned potential and then loosely by DFT, which in a few left the potential's cell as it was.", "The states at the Fermi level are averaged over about 0.1 eV.", "A label such as Sr1 counts that element's sites, in the structure's order.", "Our list of phases has no other structure of this formula, so none was compared."], "caution": "Some of these results are doubtful; see the notes after them.", "structure": {"cell": {"a": 7.08, "b": 7.965, "c": 12.489, "beta": 124.22}, "sites": [["Sr", "4e", 0.1144, 0.042, 0.2337], ["Sr", "4e", 0.2284, 0.7085, 0.0604], ["Sr", "4e", 0.3596, 0.175, 0.059], ["As", "4e", 0.2889, 0.0926, 0.7487], ["N", "2a", 0, 0, 0], ["S", "2d", 0.5, 0, 0.5]], "relaxed_in": "r²SCAN+rVV10", "before_relaxation": {"source": "a calculated one from the Alexandria database", "space_group": "P2_1/c", "cell": {"a": 7.17, "b": 7.999, "c": 12.672, "beta": 124.32}, "sites": [["Sr", "4e", 0.1141, 0.0415, 0.2338], ["Sr", "4e", 0.2314, 0.7091, 0.061], ["Sr", "4e", 0.3586, 0.1757, 0.0601], ["As", "4e", 0.2865, 0.0908, 0.7483], ["N", "2a", 0, 0, 0], ["S", "2d", 0.5, 0, 0.5]]}}, "values": {"formation_energy_eV_per_atom": -1.334, "energy_above_hull_meV_per_atom": 77, "cohesive_energy_eV_per_atom": 3.9, "band_gap_eV": 0.0, "states_at_fermi_level_per_eV_per_atom": 0.27, "unenhanced_sommerfeld_coefficient_mJ_per_K2_per_mol_of_atoms": 0.64, "density_g_per_cm3": 4.12, "volume_Å3_per_atom": 29.11, "magnetic_order": "ferromagnetic", "kind_of_order_is_decided_in_this_method": false, "net_moment_μB_per_formula_unit": 0.96, "dimensions_of_bonding": 3, "is_polar": false, "nearest_neighbours_Å": {"Sr–N": 2.57, "Sr–S": 2.9, "Sr–As": 3.13}, "neighbours": {"Sr1": "1 N at 2.57 Å, 1 S at 2.90 Å and 2 As at 3.13 and 3.17 Å [SrNSAs₂, with angles of 87 to 141°]", "Sr2": "1 N at 2.68 Å, 1 S at 2.94 Å, 3 As (1 at 3.21, 1 at 3.27 and 1 at 3.64 Å) and 2 Sr at 3.65 and 3.66 Å", "Sr3": "1 N at 2.62 Å, 1 S at 3.01 Å, 3 As (1 at 3.13, 1 at 3.26 and 1 at 3.68 Å) and 3 Sr (1 at 3.63, 1 at 3.66 and 1 at 3.72 Å)", "As": "8 Sr at 3.13 to 3.68 Å", "N": "6 Sr (2 at 2.57, 2 at 2.62 and 2 at 2.68 Å)", "S": "6 Sr (2 at 2.90, 2 at 2.94 and 2 at 3.01 Å)"}, "lowest_mixture_of_other_formulas": [{"formula": "Sr3AsN", "space_group": "Pnma", "share_of_atoms": 0.5, "formation_energy_eV_per_atom": -1.138, "structure_is_by_analogy": true}, {"formula": "Sr5As3", "space_group": "P6_3/mcm", "share_of_atoms": 0.267, "formation_energy_eV_per_atom": -1.293, "structure_is_from": "the Materials Project"}, {"formula": "SrS", "space_group": "Fm-3m", "share_of_atoms": 0.2, "formation_energy_eV_per_atom": -2.489, "structure_is_from": "the Materials Project"}, {"formula": "Sr", "share_of_atoms": 0.033}], "energy_above_that_mixture_meV_per_atom": 77}, "notes_on_the_results": {"notes": ["Through its 2 As, 1 N and 1 S, Sr1 shares edges with 6 Sr, and corners with 12 Sr (Sr–N/S/As–Sr 89 to 180°). Through their 3 As, 1 N and 1 S, Sr2 and Sr3 each share edges with 9 Sr, and corners with 13 Sr (Sr–N/As/S–Sr 92 to 180°).", "The formation energy is relative to fcc Sr (ferromagnetic in r²SCAN+rVV10, unlike the real metal; the moments lower that metal by about 8 meV per Sr atom), grey As, N₂ molecules and orthorhombic S₈.", "The magnetic order is undecided, since a rougher run with opposed spins, which are slight within the atomic spheres, ended near or below parallel spins and wasn't followed up. DFT often gives a metal weak moments that the real one lacks, so this one's may not be real.", "It has no gap, as the valence and conduction bands overlap, by at least 0.39 eV."], "on_the_method": {"known_error": "On compounds with a large volume per atom in our tests, it missed measured formation enthalpies by 0.06 eV per atom and volumes by 1.7% on average. Its competing phases and elements may have used any of our builds. Put on one zero, their energies agreed within 0.13 meV per atom in nine of ten, but about one magnetic run in fifty ended in another state."}}, "run_times": {"relaxation_and_ground_state": ["The learned potential PET-MAD, first guess at the structure, which DFT may not use (20 atoms): 15 s on 4 vCPUs (Intel Xeon).", "r²SCAN+rVV10 single point, 14 runs (20 atoms): from 9 s (60 k-points, light settings) to 1.8 min (60 k-points, spin-polarised, light settings) on 16 vCPUs (AMD EPYC), summing to 7.0 min.", "r²SCAN+rVV10 relaxation, 2 runs (20 atoms, 72 k-points): 23 s (4 steps) and 46 s (spin-polarised, 5 steps) on 16 vCPUs (AMD EPYC).", "r²SCAN+rVV10 single point with band energies, 3 runs (20 atoms, 160 k-points, spin-polarised): from 29 s (bands at 15 k-points) to 1.9 min (bands at 149 k-points) on 16 vCPUs, summing to 3.0 min.", "Together these used 3.0 vCPU-hours."]}}